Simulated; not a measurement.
{"material": "amorphous SiO₂/largely crystalline HfO₂ with an oxide layer of 75% La and 25% Zr", "family": "dipole layers between amorphous silica and largely crystalline hafnia", "design": {"dopant": "La", "codopant": "Zr", "share": 25}, "added_cations_1e14_per_cm2": {"La": 5.44, "Zr": 1.81}, "method": "Learned potentials made this structure. NEP89 quenched the two films, and PET-MAD relaxed them, and then, with every mass set to 25 u, melted the middle of the stack at 5000 K, held it at 3200 K for 4.5 ps, cooled it to 1400 K in 9 ps and then to 100 K, and relaxed it. r²SCAN at 500 eV (PAW, Γ point, dipole correction) then relaxed it for up to 12 steps, towards 0.12 eV/Å. Atoms tagged 0 stayed where the potentials put them, and those tagged 2 moved as one body. The undoped stacks' and crystalline oxides' values were calculated beforehand in the DFT code, with the same PAW files. A threshold shift is the vacuum step of a blank, which is the same stack with a layer of HfO₂, less this stack's.", "check_against_measurements": "This method missed its check: for six elements, differences between mean shifts were 0.32 V off, where 0.25 was allowed and predicting no change gives 0.44. That supports a large change's direction, and not its size. The other quantities are unchecked. No measured shift was compared for Zr.", "limits": "There is no silicon channel, gate metal or fixed charge, and the layer was put at the interface by hand. The potentials have no explicit long-range electrostatics. PET-MAD's energies favour large dipoles more than r²SCAN's do, so it probably exaggerates differences between layers. The slab's free faces can set its gap. The melt's height is fixed by an assumed volume for each oxide, which the added thickness mostly repeats.", "note": "This is one small glass. Its step scatters from glass to glass by 0.6 to 1.2 V, depending on the layer, so only the mean of many is a prediction. A state's shares are as the DFT code divides it among the atoms, and another division would give other shares.", "zero_of_the_shifts": "The blank only adds HfO₂ to HfO₂, which should shift nothing, yet its vacuum step lies 0.26 ± 0.05 V from that of the stack with no layer, for an unknown cause. So the zero of these shifts is unsure by about that much, and those from the blank were mostly more negative than the measured ones.", "threshold_shift_of_all_cells_V": {"mean": -0.582, "standard_error": 0.071, "cells": 128, "mean_from_the_stack_with_no_layer": -0.317}, "r2SCAN": {"vacuum_step_hafnia_less_silica_eV": -0.326, "slab_gap_eV": 3.928, "highest_filled_state_shares": {"Si": 0.0, "O": 0.93, "Hf": 0.06, "La": 0.0, "Zr": 0.0}, "lowest_empty_state_shares": {"Si": 0.11, "O": 0.49, "Hf": 0.03, "La": 0.36, "Zr": 0.01}, "threshold_shift_V": -1.2, "largest_force_left_eV_per_angstrom": 0.079, "dopants": {"La": {"effective_coordination_number": 5.33, "oxygen_bond_angstrom": 2.416, "share_of_its_oxygens_on_Si": 0.47, "share_of_its_oxygens_on_Hf": 0.7}, "Zr": {"effective_coordination_number": 5.67, "oxygen_bond_angstrom": 2.1, "share_of_its_oxygens_on_Si": 0.38, "share_of_its_oxygens_on_Hf": 0.69}}, "Si_O_Si_bridges": 38, "oxygens_on_one_Si": 20, "O_O_bonds": 0}, "structure_from_the_learned_potentials": {"cell_angstrom": [10.5, 10.5, 30.0], "elements": "Si Si O O Si O Si O Si Si O O O O O O Si O O Si O O Si O O O O O Si O O O O Si O O Si Si O O Si O Si Si O O Si Si O O O O O O Si O O O O O O O Si O O Si O Si Si O O Si O O O Hf Hf O Hf Hf O Hf Hf O O O O O O Hf O O O O O O O O O Hf Hf O O O Hf Hf O O O Hf O O O O Hf O Hf O O Hf Hf O Hf Hf Hf Hf O O O O O Hf O Hf O O O O O Hf O O O Hf O O O O La La Zr O O O O La O O La O Zr O La La O", "tags": "101011110001111000100001101100000001100111100011101010011100011000010001112212221112122122111221222121121112122221211122121121211122221121211122111111111111111111111", "positions_angstrom": [[4.045, 4.861, 17.118], [3.743, 7.962, 6.46], [0.385, 0.127, 18.57], [6.683, 7.696, 8.355], [10.412, 5.155, 11.317], [1.298, 8.012, 9.703], [8.499, 9.681, 11.773], [2.687, 5.616, 9.506], [7.82, 4.75, 7.513], [2.595, 2.684, 7.79], [5.491, 1.182, 6.627], [0.741, 1.136, 11.028], [0.276, 2.228, 13.437], [6.04, 4.411, 13.617], [4.952, 0.497, 11.53], [7.615, 5.301, 9.032], [2.109, 6.927, 8.77], [10.08, 1.79, 8.626], [6.15, 6.704, 10.803], [6.416, 6.373, 9.24], [4.412, 10.348, 8.589], [3.906, 3.559, 8.109], [4.159, 0.345, 7.052], [3.924, 6.145, 12.178], [5.472, 8.089, 12.949], [9.396, 4.462, 7.35], [2.336, 7.565, 13.806], [6.714, 2.324, 11.637], [6.806, 7.455, 6.744], [1.114, 6.364, 7.638], [6.284, 1.548, 9.123], [2.072, 2.208, 9.226], [2.573, 7.153, 5.608], [4.028, 4.717, 9.23], [5.128, 5.672, 8.577], [1.217, 5.834, 12.035], [10.148, 7.83, 9.806], [6.64, 1.864, 7.558], [7.368, 5.939, 6.488], [9.309, 4.899, 12.456], [0.363, 0.83, 12.653], [8.949, 5.787, 17.071], [10.339, 0.775, 17.156], [9.496, 8.738, 6.816], [3.752, 9.564, 6.16], [1.523, 3.654, 7.116], [2.468, 6.194, 13.033], [0.555, 2.274, 9.856], [4.429, 4.002, 10.607], [0.493, 5.216, 5.42], [3.966, 8.277, 10.772], [6.892, 3.44, 7.281], [0.183, 3.721, 10.497], [9.544, 8.254, 8.377], [1.056, 6.641, 6.046], [9.934, 6.285, 10.224], [9.6, 8.843, 10.927], [7.371, 10.325, 10.824], [3.296, 7.754, 8.025], [2.926, 1.389, 6.899], [8.011, 1.134, 7.16], [8.749, 1.216, 17.364], [6.689, 8.45, 13.974], [10.473, 7.84, 5.863], [5.292, 7.533, 6.128], [9.605, 1.288, 7.132], [10.063, 10.273, 6.75], [6.297, 1.084, 10.701], [0.107, 3.94, 6.412], [7.954, 8.522, 6.273], [10.096, 2.412, 6.024], [4.906, 7.365, 11.641], [3.371, 2.229, 20.473], [0.282, 10.354, 15.911], [1.953, 4.058, 22.763], [8.672, 0.556, 24.145], [4.816, 0.658, 13.785], [4.671, 7.562, 22.569], [3.426, 0.559, 24.154], [6.086, 2.308, 23.044], [7.167, 7.328, 14.98], [1.649, 9.065, 15.111], [6.103, 3.721, 15.581], [9.923, 4.061, 22.558], [0.323, 2.321, 20.866], [9.922, 0.559, 22.562], [4.722, 2.312, 24.521], [5.604, 5.772, 20.826], [4.671, 0.562, 22.566], [0.839, 5.809, 23.044], [3.502, 10.115, 19.127], [6.033, 1.897, 14.71], [0.439, 2.27, 16.865], [9.92, 7.56, 22.559], [1.952, 7.56, 22.764], [8.206, 1.185, 20.284], [9.97, 2.311, 24.518], [7.53, 9.31, 24.568], [7.529, 5.804, 24.573], [1.858, 8.957, 19.001], [6.086, 9.309, 23.046], [0.687, 5.802, 20.989], [6.132, 9.771, 14.708], [2.279, 2.309, 24.58], [9.859, 7.454, 20.457], [9.925, 0.35, 20.464], [2.486, 8.775, 16.991], [2.28, 9.309, 24.579], [0.889, 9.274, 20.867], [3.424, 7.559, 24.156], [7.201, 0.558, 22.753], [4.672, 4.066, 22.569], [1.951, 0.559, 22.766], [2.683, 5.676, 16.947], [0.839, 2.308, 23.048], [3.47, 10.372, 15.008], [7.36, 1.874, 18.729], [2.974, 7.53, 19.818], [9.971, 9.305, 24.519], [8.675, 7.555, 24.145], [10.126, 4.184, 20.326], [7.528, 2.306, 24.567], [4.676, 0.676, 20.313], [4.809, 7.617, 20.374], [0.838, 9.308, 23.047], [0.761, 6.151, 17.183], [7.202, 4.059, 22.754], [4.047, 3.453, 16.24], [5.935, 2.501, 20.615], [1.274, 10.154, 13.21], [7.198, 7.556, 22.761], [3.424, 4.058, 24.155], [9.97, 5.806, 24.516], [8.674, 4.056, 24.143], [0.383, 7.532, 18.661], [8.862, 9.114, 20.291], [4.721, 5.809, 24.53], [5.723, 0.728, 18.512], [2.278, 5.809, 24.575], [4.455, 3.826, 20.515], [4.384, 4.572, 18.687], [8.672, 5.912, 20.182], [4.723, 9.311, 24.525], [6.084, 5.806, 23.052], [9.248, 0.438, 12.508], [0.308, 4.659, 15.712], [5.415, 5.506, 16.498], [6.968, 3.441, 17.385], [7.025, 5.786, 18.493], [3.048, 10.177, 10.295], [9.358, 3.725, 17.063], [7.979, 8.718, 12.958], [8.655, 3.528, 19.068], [2.806, 4.776, 13.768], [5.656, 7.745, 18.558], [9.128, 6.234, 14.651], [0.37, 7.497, 15.633], [8.212, 3.887, 15.194], [1.903, 2.981, 15.102], [3.664, 2.288, 13.309], [4.444, 3.991, 12.598], [0.383, 4.574, 18.454], [4.808, 9.46, 17.118], [8.3, 2.844, 13.147], [5.577, 9.395, 20.952]]}, "structure_after_r2SCAN": {"cell_angstrom": [10.5, 10.5, 30.0], "elements": "Si Si O O Si O Si O Si Si O O O O O O Si O O Si O O Si O O O O O Si O O O O Si O O Si Si O O Si O Si Si O O Si Si O O O O O O Si O O O O O O O Si O O Si O Si Si O O Si O O O Hf Hf O Hf Hf O Hf Hf O O O O O O Hf O O O O O O O O O Hf Hf O O O Hf Hf O O O Hf O O O O Hf O Hf O O Hf Hf O Hf Hf Hf Hf O O O O O Hf O Hf O O O O O Hf O O O Hf O O O O La La Zr O O O O La O O La O Zr O La La O", "tags": "101011110001111000100001101100000001100111100011101010011100011000010001112212221112122122111221222121121112122221211122121121211122221121211122111111111111111111111", "positions_angstrom": [[4.193, 4.953, 16.921], [3.743, 7.962, 6.46], [0.583, 0.17, 18.306], [6.683, 7.696, 8.355], [10.461, 5.166, 11.268], [1.326, 8.031, 9.69], [8.564, 9.688, 11.747], [2.682, 5.608, 9.495], [7.82, 4.75, 7.513], [2.595, 2.684, 7.79], [5.491, 1.182, 6.627], [0.693, 1.126, 10.967], [0.366, 2.23, 13.362], [6.209, 4.495, 13.506], [5.021, 0.447, 11.483], [7.615, 5.301, 9.032], [2.109, 6.927, 8.77], [10.08, 1.79, 8.626], [6.226, 6.723, 10.799], [6.416, 6.373, 9.24], [4.412, 10.348, 8.589], [3.906, 3.559, 8.109], [4.159, 0.345, 7.052], [3.983, 6.12, 12.011], [5.507, 8.0, 12.981], [9.396, 4.462, 7.35], [2.489, 7.597, 13.632], [6.676, 2.345, 11.635], [6.806, 7.455, 6.744], [1.114, 6.364, 7.638], [6.284, 1.548, 9.123], [2.072, 2.208, 9.226], [2.573, 7.153, 5.608], [4.028, 4.717, 9.23], [5.128, 5.672, 8.577], [1.274, 5.814, 11.989], [10.182, 7.845, 9.79], [6.64, 1.864, 7.558], [7.368, 5.939, 6.488], [9.344, 4.914, 12.379], [0.427, 0.825, 12.603], [9.166, 5.845, 16.889], [10.502, 0.831, 16.923], [9.496, 8.738, 6.816], [3.752, 9.564, 6.16], [1.523, 3.654, 7.116], [2.571, 6.19, 12.924], [0.558, 2.283, 9.835], [4.476, 3.954, 10.55], [0.493, 5.216, 5.42], [4.053, 8.309, 10.743], [6.892, 3.44, 7.281], [0.205, 3.738, 10.446], [9.544, 8.254, 8.377], [1.056, 6.641, 6.046], [9.978, 6.3, 10.187], [9.674, 8.887, 10.89], [7.476, 10.395, 10.801], [3.296, 7.754, 8.025], [2.926, 1.389, 6.899], [8.011, 1.134, 7.16], [8.928, 1.307, 17.12], [6.768, 8.452, 13.91], [10.473, 7.84, 5.863], [5.292, 7.533, 6.128], [9.605, 1.288, 7.132], [10.063, 10.273, 6.75], [6.334, 1.09, 10.688], [0.107, 3.94, 6.412], [7.954, 8.522, 6.273], [10.096, 2.412, 6.024], [4.968, 7.376, 11.615], [3.621, 2.297, 20.254], [0.434, 10.434, 15.658], [2.238, 4.147, 22.497], [8.958, 0.646, 23.879], [4.951, 0.738, 13.659], [4.956, 7.652, 22.304], [3.711, 0.648, 23.889], [6.372, 2.397, 22.779], [7.279, 7.429, 14.999], [1.816, 9.106, 14.932], [6.26, 3.79, 15.465], [10.208, 4.15, 22.293], [0.607, 2.408, 20.603], [10.207, 0.649, 22.297], [5.007, 2.401, 24.255], [5.876, 5.863, 20.563], [4.957, 0.652, 22.301], [1.124, 5.898, 22.779], [3.708, 10.223, 18.868], [6.182, 1.975, 14.588], [0.634, 2.321, 16.696], [10.206, 7.649, 22.294], [2.237, 7.65, 22.499], [8.472, 1.278, 20.06], [10.255, 2.4, 24.253], [7.815, 9.399, 24.303], [7.814, 5.894, 24.308], [2.091, 9.03, 18.761], [6.372, 9.398, 22.781], [0.959, 5.888, 20.723], [6.277, 9.847, 14.539], [2.564, 2.398, 24.314], [10.108, 7.536, 20.214], [10.183, 0.435, 20.213], [2.682, 8.802, 16.756], [2.565, 9.399, 24.314], [1.16, 9.369, 20.614], [3.709, 7.648, 23.891], [7.486, 0.648, 22.487], [4.957, 4.155, 22.303], [2.237, 0.648, 22.501], [2.847, 5.763, 16.665], [1.124, 2.398, 22.782], [3.602, 10.435, 14.83], [7.557, 1.962, 18.552], [3.215, 7.62, 19.571], [10.256, 9.394, 24.253], [8.96, 7.644, 23.88], [10.4, 4.264, 20.077], [7.813, 2.396, 24.302], [4.913, 0.74, 20.053], [5.042, 7.696, 20.136], [1.123, 9.397, 22.782], [0.932, 6.232, 16.951], [7.487, 4.148, 22.489], [4.207, 3.505, 16.107], [6.174, 2.595, 20.288], [1.44, 10.169, 13.002], [7.483, 7.646, 22.495], [3.709, 4.148, 23.89], [10.256, 5.895, 24.25], [8.96, 4.145, 23.878], [0.612, 7.615, 18.415], [9.124, 9.203, 20.065], [5.006, 5.899, 24.265], [5.989, 0.733, 18.275], [2.564, 5.899, 24.31], [4.663, 3.903, 20.279], [4.495, 4.724, 18.499], [8.928, 5.991, 19.963], [5.008, 9.4, 24.26], [6.37, 5.896, 22.786], [9.318, 0.382, 12.572], [0.46, 4.719, 15.484], [5.567, 5.576, 16.304], [7.127, 3.538, 17.26], [7.242, 5.839, 18.32], [3.057, 10.18, 10.336], [9.57, 3.766, 16.878], [8.013, 8.633, 12.828], [8.901, 3.604, 18.859], [2.968, 4.812, 13.683], [5.893, 7.815, 18.326], [9.22, 6.295, 14.513], [0.496, 7.568, 15.405], [8.36, 3.928, 15.063], [2.064, 3.027, 14.969], [3.774, 2.333, 13.191], [4.607, 4.018, 12.524], [0.628, 4.63, 18.202], [5.049, 9.488, 16.899], [8.388, 2.849, 13.076], [5.819, 9.477, 20.687]]}, "run_times": ["melt and quench of 2 cells with the learned potential PET-MAD, 64 runs (165 atoms): 2,070 to 5,464 s each on 4 vCPUs (AMD EPYC, Intel Xeon).", "r²SCAN relaxation, 128 runs (165 atoms): 116 to 907 s each on 16 vCPUs (AMD EPYC, Intel Xeon).", "HSE06 single point, 4 runs (165 atoms): 551 to 879 s each on 16 vCPUs (AMD EPYC, Intel Xeon)."]}